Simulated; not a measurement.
{"formula": "LiEuPS4", "space_group": "I4_1/acd", "property": "refractive index and optical absorption", "method": {"name": "r²SCAN by independent particles, moved to HSE06's gap, without excitons, local fields, phonons or spin–orbit coupling", "program": "dft", "known_error": "We have no test on magnets, and in our tests on 54 other crystals with direct gaps over 1.2 eV, it missed the refractive index measured below the gap by 3% on average."}, "notes": ["The onsets share the error of HSE06's gap. In our tests on three rock-salt chalcogenides of divalent europium, HSE06's gap was 1 to 1.5 eV narrower than the measured one, and we have no test on its other compounds.", "Coordinates of k are in the reciprocal axes of the conventional cell.", "The remaining notes are on the crystal's structure and ground state.", "r²SCAN can make the volume of a compound of divalent Eu 5% too small.", "r²SCAN puts europium's filled 4f states too high, so the real gap may be much wider than r²SCAN's.", "r²SCAN can choose the wrong magnetic order, or give one to a crystal that really has none."], "caution": "Some of these results are doubtful; see the notes after them.", "values": {"refractive_index_at_long_wavelengths": 2.08, "electronic_permittivity": 4.31, "refractive_index_at_589_nm": 2.18, "refractive_index_at_589_nm_by_polarisation": {"across c": 2.17, "along c": 2.2}, "birefringence_at_long_wavelengths": 0.015, "birefringence_at_589_nm": 0.029, "abbe_number": null, "onset_of_direct_absorption_at_1_per_μm_eV": 2.56, "onset_above_band_gap_eV": 0.05, "onset_of_direct_absorption_at_10_per_μm_eV": 2.87, "direct_absorption_at_589_nm_per_μm": 0, "efficiency_of_an_ideal_solar_cell_0.5_μm_thick_by_direct_absorption_percent": 11.1}, "structure": {"origin_choice": 2, "cell": {"a": 11.451, "c": 19.928}, "sites": [["Li", "16e", 0.2168, 0, 0.25], ["Eu", "8a", 0, 0.25, 0.375], ["Eu", "8b", 0, 0.25, 0.125], ["P", "16e", 0.4658, 0, 0.25], ["S", "32g", 0.0669, 0.0027, 0.3347], ["S", "32g", 0.101, 0.1162, 0.5025]], "relaxed_in": "r²SCAN", "starting_structure": "a measured one from the Crystallography Open Database"}, "ground_state": {"method": "r²SCAN", "program": "dft", "energy_above_hull_meV_per_atom": 0, "magnetic_order": "ferromagnetic", "kind_of_order_is_decided_in_this_method": false}, "notes_on_the_results": {"notes": ["Every transition is moved up by 1.87 eV, which makes the least direct gap 2.52 eV, as in HSE06. That is also its band gap, to within 0.02 eV.", "The transition across r²SCAN's least direct gap, at the zone-boundary point k = (0, 0, 1), is forbidden or nearly so: its Kane energy 2|p|²/m is under 0.01 eV. The first transition at that point whose mean Kane energy is 1 eV or more lies 2.73 eV higher.", "The polarisations' onsets lie close together: their spread, from where one reaches 1 per μm to where all do, is 0.02 eV.", "Up to 10 eV, the mean ε₂, smoothed by 0.1 eV, has peaks of 1.4 at 2.8 eV, 0.69 at 3.9 eV and 0.68 at 4.6 eV.", "The mean index rises by 0.2605 from 656 to 486 nm, for an Abbe number of 4.5, which doesn't count, since the crystal absorbs at or near those wavelengths.", "Sunlight (AM1.5G) offers 6.1 mA/cm² above the band gap of 2.51 eV, of which a film 500 nm thick on a mirror, with no reflection at its front, absorbs 5.5. With only the radiative loss of a perfect absorber with that gap, a film's efficiency would be 11.1%. That is as uncertain as the absorption near the edge.", "The shift exceeds the gap that it corrects, so the strength of the absorption near the edge is uncertain. Where that absorption is strong, the index is uncertain too, even at long wavelengths. In a magnet one shift for all transitions is crude, and those within an ion's own shell, which colour many such crystals, are missing. r²SCAN misplaces the f levels of Eu, so the transitions from or to them are unreliable.", "The remaining notes are on the crystal's structure and ground state.", "The magnetic order is undecided, since the lowest states are too close to rank with confidence."]}, "run_times": {"this_property": ["HSE06 single point with band energies (56 atoms, 4 k-points, bands at 2 k-points, spin-polarised): 55 s on 32 vCPUs (AMD EPYC).", "r²SCAN single point with independent-particle optics (56 atoms, 32 k-points, 560 bands, k·p interpolation between the k-points, spin-polarised): 3.8 min on 16 vCPUs (AMD EPYC).", "r²SCAN single point with independent-particle optics (56 atoms, 32 k-points, 1 k-point for the optics, 177 empty bands, spin-polarised): 2.7 min on 16 vCPUs (AMD EPYC).", "Together these used 2.2 vCPU-hours."]}}